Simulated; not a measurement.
{"material": "amorphous As₃₅Ge₁₅Se₅₀", "nominal_atomic_percent": {"As": 35.0, "Ge": 15.0, "Se": 50.0}, "how_its_cells_were_made": "A learned potential (a NEP) cooled 6 melts of about 100 atoms (starting temperature 1200 K) at 0.7 K/ps, under 0.3 GPa, and another, PET-MAD, annealed them. VASP, in r²SCAN+rVV10 without spin, then relaxed each glass's atoms and volume at 0 K. The melts were cooled under a load, which was chosen to bring six trial glasses near their measured densities. So fast a quench leaves more disorder than a real glass has, and the composition may really crystallise or unmix.", "cell": "Number 2 of 6. One cell's values scatter about the glass's.", "atoms_in_the_cell": {"As": 36, "Ge": 15, "Se": 51}, "structure": {"method": "A learned potential's quench, last relaxed in r²SCAN+rVV10 by our DFT code.", "cubic_cell_side_angstrom": 14.221, "positions_angstrom": {"As": [[4.12, 4.77, 6.73], [0.69, 5.94, 8.4], [10.29, 6.51, 9.28], [6.47, 5.42, 6.12], [13.92, 11.49, 5.65], [4.88, 11.84, 9.94], [11.8, 2.99, 11.65], [5.12, 1.32, 3.6], [13.6, 8.04, 8.04], [6.3, 5.71, 10.58], [14.02, 11.85, 0.55], [13.16, 8.44, 10.44], [1.69, 8.99, 1.47], [3.04, 8.02, 12.69], [10.87, 4.48, 1.95], [8.78, 7.52, 1.0], [11.16, 6.79, 1.16], [4.19, 0.52, 1.43], [1.35, 11.67, 12.89], [9.24, 9.84, 0.3], [7.81, 11.13, 1.89], [3.47, 7.42, 2.28], [9.48, 4.79, 12.78], [5.13, 13.9, 11.28], [8.71, 3.98, 0.79], [7.73, 3.23, 5.77], [7.43, 0.52, 10.86], [2.39, 13.42, 4.93], [3.1, 10.17, 14.01], [8.01, 12.95, 9.23], [12.68, 3.67, 9.58], [11.24, 10.01, 1.73], [8.51, 7.07, 12.82], [12.4, 0.04, 4.71], [8.37, 7.46, 7.92], [6.43, 2.3, 9.35]], "Ge": [[1.53, 5.15, 0.25], [0.37, 11.23, 8.08], [0.12, 1.8, 6.96], [1.83, 6.2, 3.63], [12.74, 13.61, 13.6], [1.05, 1.46, 0.17], [11.08, 13.92, 10.98], [3.08, 12.4, 7.09], [8.23, 10.29, 5.86], [7.39, 0.66, 0.81], [6.72, 8.43, 3.83], [11.08, 3.37, 5.43], [10.87, 12.33, 4.58], [2.8, 6.86, 9.23], [1.25, 9.64, 5.12]], "Se": [[3.83, 7.12, 7.06], [5.54, 1.91, 14.19], [2.4, 9.96, 7.32], [10.79, 12.38, 2.17], [5.99, 9.46, 1.79], [7.08, 11.23, 10.64], [0.25, 4.99, 2.25], [2.2, 14.0, 13.04], [5.36, 12.59, 7.64], [9.06, 8.86, 4.13], [1.23, 3.37, 12.92], [2.78, 10.23, 3.46], [10.47, 13.12, 13.15], [13.02, 1.24, 0.84], [10.77, 8.52, 10.49], [10.49, 1.42, 4.19], [6.71, 7.88, 9.66], [0.84, 7.24, 13.47], [11.86, 10.36, 5.48], [6.25, 6.07, 3.82], [6.49, 1.59, 7.03], [13.43, 14.08, 11.36], [4.74, 13.29, 4.39], [11.68, 6.82, 7.32], [2.59, 8.9, 10.5], [2.76, 4.33, 4.78], [0.23, 7.54, 4.84], [0.66, 2.45, 9.12], [13.4, 10.87, 10.05], [13.91, 5.53, 10.53], [6.21, 6.37, 12.89], [10.27, 1.79, 10.27], [5.92, 9.75, 5.66], [12.65, 10.08, 13.96], [13.44, 3.57, 5.57], [9.39, 1.73, 0.1], [10.19, 5.16, 4.15], [9.58, 3.61, 7.3], [6.92, 12.62, 0.15], [2.35, 1.29, 6.14], [9.18, 9.71, 7.93], [11.62, 5.81, 13.24], [4.25, 1.49, 9.96], [8.69, 12.6, 5.51], [12.63, 0.15, 7.11], [3.89, 5.18, 10.48], [2.34, 1.89, 2.1], [1.67, 13.09, 8.85], [10.34, 12.34, 9.39], [7.42, 0.95, 3.16], [3.78, 5.47, 0.88]]}}, "density": {"method": "The volume that VASP's r²SCAN+rVV10 gave after the learned potential's quench.", "known_error": "It was about 4% under the measured density in 32 chalcogenide glasses and films.", "g_per_cm3": 4.51}, "thermal_conductivity": {"method": "Calculated by the harmonic theory of Allen and Feldman, in r²SCAN+rVV10 without spin, by our plane-wave PAW DFT code. That relaxed the cell's atoms again at its volume, to 0.003 eV/Å, and found its force constants by perturbation theory, at 300 eV and Γ. They were interpolated to 4×4×4 wavevectors. The long-ranged forces of the Born charges are left out in this cell, where the filled and empty levels at that k-point, which may be a defect's, lie within 0.5 eV, and the levels there are smeared by 0.05 eV. A mode's diffusivity sums its couplings to the others by the heat flux, and we gave that sum's delta function a Gaussian's standard deviation of 0.4 meV, which is four spacings of the lower half of the modes. The modes have Bose–Einstein statistics, and the structure is frozen at every temperature. Anharmonicity, the long free paths of sound waves, any electrons' heat and a film's interfaces are left out.", "known_error": "It usually reads low, and it failed its check on changes. For about 35 chalcogenide glasses and films at room temperature, it gave a median of about 0.75 of the measured value, and 0.6 to 1.15 for eight in ten. Most bulk selenides read about 0.7, as did Ge₂Sb₂Te₅, the best-measured film, while one laboratory's films and two Te-rich glasses mostly read high. It followed the changes among bulk Ge–Ga–Se glasses, but among like tellurides it did worse than assuming none. Other temperatures are unchecked, and many such glasses soften or crystallise below 600 K.", "at_300_k_w_per_m_k": 0.163, "along_x_y_and_z_at_300_k_w_per_m_k": [0.16, 0.184, 0.145], "by_temperature_w_per_m_k": {"100 K": 0.147, "150 K": 0.156, "200 K": 0.16, "250 K": 0.162, "300 K": 0.163, "400 K": 0.165, "500 K": 0.165, "600 K": 0.166}}, "run_times": ["r²SCAN+rVV10 relaxation, perturbation theory and Allen–Feldman sums in our DFT code (102 atoms): 1,132 s on 16 vCPUs (AMD EPYC)."]}